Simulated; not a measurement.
{"formula": "BiCuOSe", "space_group": "P4/nmm", "property": "point defect", "of": {"defect": "Se vacancy"}, "method": {"name": "HSE06 supercell at one k-point, with the atoms held where r²SCAN left them after a search in PBEsol, and corrected for its size", "program": "VASP 6.6.1, with our DFT code for the band gap and the permittivities, our DFT code for the step to the valence-band top, and pydefect 0.10.1 for the correction", "known_error": "Seven anion vacancies' levels were 0.5 eV from measured ones on average. Any check of this hybrid's levels against measurement, here or in the notes, used r²SCAN's step from the supercell's highest filled level to the valence-band top. None was repeated with the hybrid's own step, which is used here. That step is calculated in our DFT code, and is taken to be the same in VASP."}, "notes": ["Charges from +2 to 0 were calculated, in a supercell of 64 atoms whose images lie 11.1 Å apart. There, at one mean-value k-point, away from Γ, VASP relaxed six defect structures with PBEsol, and then, with r²SCAN, the best at each charge that the defect held. A relaxation stops, often at its first step in the second functional, once it is predicted to gain under 4 meV more in the first or 8 meV in the second, and that gain is counted. One that runs out of steps may have up to 50 meV left. The size correction (after Kumagai and Oba) uses a static permittivity of 40 to 136 by axis.", "The remaining notes are on the crystal's structure and ground state.", "The ground state's two gaps alone don't show whether spin–orbit coupling has inverted the bands.", "r²SCAN puts Cu's and Ag's filled d levels too high, so such a compound's gap is typically 0.6 to 1.1 eV too narrow, and can close.", "With spin–orbit coupling a gap in r²SCAN is usually too narrow, unless the bands are inverted, so it needn't be nearer the real one than the gap without."], "caution": "Some of these results are doubtful; see the notes after them.", "values": {"host_band_gap_eV": 1.13, "stable_charges": [2, 0], "further_charges_may_be_stable": true, "transition_levels": [{"charges": "+2/0", "above_valence_band_eV": 0.74, "below_conduction_band_eV": 0.39}]}, "structure": {"origin_choice": 2, "cell": {"a": 3.916, "c": 9.035}, "sites": [["Bi", "2c", 0.25, 0.25, 0.3612], ["Cu", "2a", 0.75, 0.25, 0], ["O", "2b", 0.75, 0.25, 0.5], ["Se", "2c", 0.25, 0.25, 0.8276]], "relaxed_in": "r²SCAN", "starting_structure": "a calculated one from the Materials Project"}, "ground_state": {"method": "r²SCAN", "program": "our DFT code", "energy_above_hull_meV_per_atom": 0, "magnetic_order": "none"}, "notes_on_the_results": {"notes": ["VASP then ran HSE06 on three of the defect's structures and on the perfect cell, with the atoms held. Those are the states that were stable in r²SCAN or might become so, and the hybrid hasn't tested any other charge. The valence-band top is the perfect cell's highest level, moved by HSE06's own step from its k-point to the true top, and the gap of 1.1 eV is HSE06's by our DFT code. These values leave out spin–orbit coupling, which narrows the ground state's gap by 0.35 eV. The step from the perfect cell's highest filled level to the valence-band top is 0.16 eV, by two HSE06 runs in our DFT code on r²SCAN's structures: the perfect supercell at its one k-point, and the crystal's own cell on a k-mesh. Having only one k-point shifts that level, usually downwards through the exact exchange, and counting the step from it cancels that error.", "As the Fermi level rises through the gap, the defect's charge goes from +2 to 0. (+2/0) lies 0.74 eV above the valence-band top and 0.39 eV below the conduction-band bottom. It takes more than one electron at once (negative U), and there the charge +1 lies 0.39 eV higher by a hydrogen-like estimate. No negative state was found to be stable in the gap.", "Counting from the valence-band top, the study from r²SCAN's energies, in the same gap, has (+2/0) at 0.75 eV.", "At a charge of +2, its 4 nearest Cu (at first 2.50 Å away) move about 0.65 Å outwards. At a charge of 0, its 4 nearest Cu (at first 2.50 Å away) move about 0.35 Å inwards.", "No run was made at a negative charge, since the search stops where PBEsol shows no level of the defect's own for more electrons, so such a state isn't ruled out."]}, "run_times": {"this_property": ["Our DFT code, r²SCAN single point (8 atoms, 64 k-points): 7 s on 4 vCPUs (Intel Xeon).", "Our DFT code, r²SCAN single point (8 atoms, 256 k-points): 6 s on 4 vCPUs (Intel Xeon).", "Our DFT code, HSE06 single point with band energies (8 atoms, 147 k-points, bands at 6 k-points): 1.7 min on 16 vCPUs (Intel Xeon).", "Our DFT code, r²SCAN single point with band energies (8 atoms, 128 k-points, bands at 4 k-points): 8 s on 4 vCPUs (Intel Xeon).", "Our DFT code, r²SCAN DFPT Γ-point phonons, permittivity and Born charges with their ground state (8 atoms, 256 k-points, 1,014-point k-mesh for the density and further k-points of its own for the field's response): 2.1 min on 4 vCPUs (AMD EPYC 9R45).", "Our DFT code, r²SCAN DFPT Γ-point phonons with their ground state (8 atoms, 1,152 k-points): 6 s on one H100 GPU.", "pydefect, finite-size charge corrections, 8 runs: 2 to 4 s each on 4 vCPUs (AMD EPYC), summing to 22 s.", "Our DFT code, HSE06 single point of the perfect supercell for the step to the valence-band top (64 atoms, 1 k-point): 59 s on 16 vCPUs (Intel Xeon).", "Our DFT code, HSE06 single point with band edges for the step to the valence-band top (8 atoms, 147 k-points): 27 s on 16 vCPUs (Intel Xeon).", "Its runs, timed or not, include those on the perfect crystal, and the semilocal search for the defect's structures."]}}